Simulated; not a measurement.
{"formula": "InAs", "crystal": "InAs", "space_group": "F-43m", "property": "how much a point defect lowers the lattice thermal conductivity", "of": {"defect": "Al on In's site", "site": "4a (0, 0, 0)", "charge": 0, "unpaired_electrons": 0, "guest's_distance_from_that_site_in_r²SCAN_Å": 0.0, "masses_amu": {"Al": 27.0, "In": 114.8}, "1e20_per_cm3_as_percent_of_the_atoms": 0.29}, "series": ["Defects on In's site in InAs, at a charge of 0, as scatterers of heat", "Al on In's site in InAs, at each charge, as a scatterer of heat", "Al on In's site in different crystals, at a charge of 0, as a scatterer of heat"], "method": {"programs": "VASP 6.6.1 for the forces, phono3py 4.13 for three-phonon scattering and the Boltzmann equation, FourPhonon 1.3 for four-phonon scattering, and our own scripts for the sum over the three lowest branches, isotope scattering (by Tamura's formula), relaxations, force constants and T-matrix", "steps": ["The defect's spin and starting structure were taken from a separate search of ours in VASP, among several structures. By that search's energies in r²SCAN+rVV10, set against HSE06's band edges, this is its stable charge for Fermi levels from 0 to 0.43 eV above the valence-band top, in a gap of 0.43 eV.", "It was relaxed in r²SCAN in supercells of 64 and 216 sites, and from r²SCAN's structure in HSE06 and in PBEsol in 64, each at that method's own lattice constants. Since one k-point can distort a defect in the small supercell, r²SCAN relaxed it there with 4 symmetric ones, and the force that one alone then leaves was taken out of the other two methods' relaxations. Its distances and stretching constants are given for the large supercell in r²SCAN, and for the small one in the other two.", "In each of those, force constants were calculated for the guest and its first neighbours, and for any far-moved or spin-bearing atoms and their neighbours, by moves of ±0.02 Å, with symmetry used for equivalent atoms. In r²SCAN's small supercell that was done for the nearest 17 atoms, out to about the second neighbours, and every method takes the outer ones' part from there. HSE06 and PBEsol take the change from the small supercell to the large one from r²SCAN. Further out, to about 12 Å, the change in the force constants comes from the defect's strain and the pure crystal's third-order constants.", "Each phonon's rate of scattering is the T-matrix's, which holds to all orders for one defect in an endless crystal (after Mingo and others, 2010). It's averaged over the defect's orientations, multiplied by the concentration, and added to the phonon's other rates. A rate that is given for a frequency is a weighted mean over the phonons within about 12% of it, each scaled to it as the fourth power (or within about 20% and as the square, for the pure crystal's). So near a sharp resonance it can be far from the rate at that very frequency. Mass and bonds interfere, so their separate parts don't add up to the whole. A resonance here is a frequency at which one scattering channel's phase shift rises through an odd multiple of π/2, where that channel scatters as strongly as it can. It may be sharp or very broad, and is counted only if the shift goes on by at least 0.1π before it falls back. The shifts are found with the crystal's spectrum smoothed over about 0.2% of its highest frequency, so a resonance that needs a sharper feature of that spectrum, such as a flat band's edge, isn't counted. In 200 tests on coarser grids of frequencies and wavevectors, 96% gave the same result within 3%. In the others the lowest resonance moved by up to 60%, or was found on only one grid.", "The pure crystal was relaxed in each method, at 0 K and with no thermal expansion. HSE06's was relaxed in r²SCAN with the hybrid's change in the forces and stress added, as found in a supercell of 64 atoms.", "Its harmonic force constants come from moving each atom by ±0.02 Å, in r²SCAN in a supercell of 216 atoms. HSE06's and PBEsol's are those, plus the method's own difference from r²SCAN in 64 atoms. Each supercell has one k-point, away from Γ, and a cutoff of 420 eV. The host's In has its d shell in the PAW core. The dipoles' long-range part has VASP's Born charges in PBEsol, and the electronic permittivity in HSE06 from our DFT code. It's multiplied by 1.01 in HSE06 and 0.86 in PBEsol, as fitted to their distant force constants.", "Its third- and fourth-order constants were fitted to the forces in small, randomly shaken supercells, in r²SCAN and in PBEsol. HSE06 has no fit of its own. It takes r²SCAN's, with the third order multiplied by 1.03, the ratio of the two methods' cubic forces in one shaken supercell.", "The conductivity is the lattice's alone, with three-phonon, four-phonon and natural isotope scattering, and is a mean over directions unless one is named. Relaxation times were summed over a mesh of 29,791 wavevectors, except in the three lowest branches, which our own script summed over 6,000 distinct ones that crowd towards Γ. There the three- and four-phonon rates are interpolated, with the three-phonon ones near Γ calculated on meshes two and four times as fine. For longer waves than were calculated, both are taken to fall as the square of the frequency. What the full solution of the Boltzmann equation adds to the relaxation times' result was taken from a mesh of 9,261 wavevectors, and the tunnelling between branches was added."], "known_error": "This method missed our pass mark against measurements at 300 K. For 11 impurities that give few free carriers, r²SCAN's added thermal resistivity is typically off by a factor of 1.6, either way, where the mark was 1.5. The worst three are off by 2.5 to 3, and the conductivity itself typically by 22%. Of 21 pairs of their samples that differ clearly, 15 are in the right order. A twelfth impurity gave no result. The change in the force constants is cut off beyond the nearest atoms, in every method alike. Against r²SCAN's own forces for a frozen sound wave, on ten dopants, that put the bonds' part of the scattering off by about 10% in the middle of the acoustic band, and by a typical factor of 1.5 (2.7 at worst) at the lowest frequencies tested, either way. Against published calculations of 12 defects, r²SCAN's added resistivity is within 40% for nine. For three shallow dopants it's about two to four times smaller than theirs, which we haven't explained."}, "results": {"r²SCAN": {"mean_conductivity_at_300_K_W_per_m_K": {"pure": 25.3, "1e17 per cm³": 25.3, "1e18 per cm³": 25.2, "1e19 per cm³": 24.4, "1e20 per cm³": 19.4, "1e21 per cm³": 9.99}, "defects_per_cm3_that_lower_it_by": {"a tenth": 3.1e+19, "half": 5.1e+20}, "with_1e20_defects_per_cm3": {"fall_at_300_K_percent": 23, "added_thermal_resistivity_at_300_K_m_K_per_kW": 12, "conductivity_at_300_K_with_part_of_the_scattering_W_per_m_K": {"the change of mass alone": 20.6, "the change of the bonds alone": 22.6}, "other_conductivities_W_per_m_K": {"at 200 K": {"pure": 42.9, "with_defects": 29.0}, "at 400 K": {"pure": 17.5, "with_defects": 14.4}, "at 600 K": {"pure": 10.3, "with_defects": 9.16}, "with boundaries that limit free paths to 20 nm, at 300 K": {"pure": 3.37, "with_defects": 2.92}, "with boundaries that limit free paths to 100 nm, at 300 K": {"pure": 7.73, "with_defects": 6.13}, "with boundaries that limit free paths to 1000 nm, at 300 K": {"pure": 16.4, "with_defects": 12.2}}, "below_which_half_of_the_heat_is_carried_by_relaxation_times_at_300_K": {"frequency_THz": {"pure": 1.1}, "free_path_nm": {"pure": 420}}, "mean_scattering_rates_of_phonons_at_300_K_per_ns": {"0.5 THz": {"by_the_defects": 0.05, "by_their_mass_alone": 0.035, "by_their_bonds_alone": 0.013, "in_the_pure_crystal": 2.8}, "1 THz": {"by_the_defects": 1.3, "by_their_mass_alone": 0.74, "by_their_bonds_alone": 0.46, "in_the_pure_crystal": 5.0}, "1.5 THz": {"by_the_defects": 14, "by_their_mass_alone": 7.6, "by_their_bonds_alone": 9.3, "in_the_pure_crystal": 29}, "2 THz": {"by_the_defects": 58, "by_their_mass_alone": 38, "by_their_bonds_alone": 28, "in_the_pure_crystal": 100}}}, "lowest_resonance": {"frequency_THz": 2.5}, "the_guest's_neighbours": [{"to": "4 As", "distance_Å": 2.49, "stretching_constant_eV_per_Å2": 4.9}], "In's_neighbours_in_the_pure_crystal": [{"to": "4 As", "distance_Å": 2.65, "stretching_constant_eV_per_Å2": 5.2}], "principal_stiffnesses_against_moving_that_atom_alone_eV_per_Å2": {"Al": [8.5, 8.5, 8.5], "In in the pure crystal": [8.2, 8.2, 8.2]}}, "HSE06": {"mean_conductivity_at_300_K_W_per_m_K": {"pure": 28.4, "1e17 per cm³": 28.4, "1e18 per cm³": 28.3, "1e19 per cm³": 27.4, "1e20 per cm³": 22.0, "1e21 per cm³": 11.2}, "defects_per_cm3_that_lower_it_by": {"a tenth": 3.3e+19, "half": 5.2e+20}, "with_1e20_defects_per_cm3": {"fall_at_300_K_percent": 22, "added_thermal_resistivity_at_300_K_m_K_per_kW": 10, "conductivity_at_300_K_with_part_of_the_scattering_W_per_m_K": {"the change of mass alone": 23.2, "the change of the bonds alone": 26.0}, "other_conductivities_W_per_m_K": {"at 200 K": {"pure": 47.7, "with_defects": 32.8}, "at 400 K": {"pure": 19.9, "with_defects": 16.4}, "at 600 K": {"pure": 11.9, "with_defects": 10.5}, "with boundaries that limit free paths to 20 nm, at 300 K": {"pure": 3.5, "with_defects": 3.05}, "with boundaries that limit free paths to 100 nm, at 300 K": {"pure": 8.21, "with_defects": 6.57}, "with boundaries that limit free paths to 1000 nm, at 300 K": {"pure": 18.0, "with_defects": 13.6}}, "below_which_half_of_the_heat_is_carried_by_relaxation_times_at_300_K": {"frequency_THz": {"pure": 1.1}, "free_path_nm": {"pure": 470}}, "mean_scattering_rates_of_phonons_at_300_K_per_ns": {"0.5 THz": {"by_the_defects": 0.041, "by_their_mass_alone": 0.031, "by_their_bonds_alone": 0.0082, "in_the_pure_crystal": 2.5}, "1 THz": {"by_the_defects": 0.96, "by_their_mass_alone": 0.62, "by_their_bonds_alone": 0.26, "in_the_pure_crystal": 4.1}, "1.5 THz": {"by_the_defects": 10, "by_their_mass_alone": 5.9, "by_their_bonds_alone": 5.2, "in_the_pure_crystal": 23}, "2 THz": {"by_the_defects": 50, "by_their_mass_alone": 38, "by_their_bonds_alone": 27, "in_the_pure_crystal": 88}}}, "the_guest's_neighbours": [{"to": "4 As", "distance_Å": 2.5, "stretching_constant_eV_per_Å2": 4.8}], "In's_neighbours_in_the_pure_crystal": [{"to": "4 As", "distance_Å": 2.65, "stretching_constant_eV_per_Å2": 5.3}], "principal_stiffnesses_against_moving_that_atom_alone_eV_per_Å2": {"Al": [8.6, 8.6, 8.6], "In in the pure crystal": [8.4, 8.4, 8.4]}}, "PBEsol": {"mean_conductivity_at_300_K_W_per_m_K": {"pure": 21.6, "1e17 per cm³": 21.5, "1e18 per cm³": 21.5, "1e19 per cm³": 20.8, "1e20 per cm³": 16.8, "1e21 per cm³": 9.04}, "defects_per_cm3_that_lower_it_by": {"a tenth": 3.3e+19, "half": 5.9e+20}, "with_1e20_defects_per_cm3": {"fall_at_300_K_percent": 22, "added_thermal_resistivity_at_300_K_m_K_per_kW": 13, "conductivity_at_300_K_with_part_of_the_scattering_W_per_m_K": {"the change of mass alone": 17.6, "the change of the bonds alone": 19.5}, "other_conductivities_W_per_m_K": {"at 200 K": {"pure": 37.1, "with_defects": 25.6}, "at 400 K": {"pure": 14.6, "with_defects": 12.2}, "at 600 K": {"pure": 8.51, "with_defects": 7.62}, "with boundaries that limit free paths to 20 nm, at 300 K": {"pure": 3.21, "with_defects": 2.78}, "with boundaries that limit free paths to 100 nm, at 300 K": {"pure": 7.06, "with_defects": 5.63}, "with boundaries that limit free paths to 1000 nm, at 300 K": {"pure": 14.2, "with_defects": 10.8}}, "below_which_half_of_the_heat_is_carried_by_relaxation_times_at_300_K": {"frequency_THz": {"pure": 1.0}, "free_path_nm": {"pure": 360}}, "mean_scattering_rates_of_phonons_at_300_K_per_ns": {"0.5 THz": {"by_the_defects": 0.059, "by_their_mass_alone": 0.042, "by_their_bonds_alone": 0.013, "in_the_pure_crystal": 3.2}, "1 THz": {"by_the_defects": 1.7, "by_their_mass_alone": 0.98, "by_their_bonds_alone": 0.61, "in_the_pure_crystal": 7.5}, "1.5 THz": {"by_the_defects": 21, "by_their_mass_alone": 14, "by_their_bonds_alone": 17, "in_the_pure_crystal": 40}, "2 THz": {"by_the_defects": 48, "by_their_mass_alone": 34, "by_their_bonds_alone": 23, "in_the_pure_crystal": 110}}}, "the_guest's_neighbours": [{"to": "4 As", "distance_Å": 2.5, "stretching_constant_eV_per_Å2": 4.8}], "In's_neighbours_in_the_pure_crystal": [{"to": "4 As", "distance_Å": 2.65, "stretching_constant_eV_per_Å2": 5.2}], "principal_stiffnesses_against_moving_that_atom_alone_eV_per_Å2": {"Al": [8.2, 8.2, 8.2], "In in the pure crystal": [7.9, 7.9, 7.9]}}}, "structure": {"host": {"cell_in_Å": {"r²SCAN": {"a": 6.131}, "HSE06": {"a": 6.109}, "PBEsol": {"a": 6.123}}, "sites_in_r²SCAN": [["In", "4a", 0.0, 0.0, 0.0], ["As", "4c", 0.25, 0.25, 0.25]], "starting_structure": "a measured one from the Crystallography Open Database"}, "the_guest's_place_in_r²SCAN_as_fractions_of_the_cell": [0.0, 0.0, 0.0], "nearby_atoms_in_r²SCAN_in_Å_from_the_guest_with_x_along_a_and_y_in_the_plane_of_a_and_b": [["Al", 0.0, 0.0, 0.0], ["As", 1.44, 1.44, 1.44], ["As", -1.44, -1.44, 1.44], ["As", -1.44, 1.44, -1.44], ["As", 1.44, -1.44, -1.44], ["In", 3.03, 3.03, 0.0], ["In", 0.0, 3.03, -3.03], ["In", 3.03, 0.0, -3.03], ["In", -3.03, -3.03, 0.0], ["In", -3.03, 0.0, -3.03], ["In", 3.03, 0.0, 3.03], ["In", 0.0, -3.03, 3.03], ["In", 3.03, -3.03, 0.0], ["In", 0.0, -3.03, -3.03], ["In", -3.03, 3.03, 0.0], ["In", -3.03, 0.0, 3.03], ["In", 0.0, 3.03, 3.03]]}, "notes": {"on all the methods": ["These values are for this defect alone, spread at random, with no clusters or precipitates. The higher concentrations may be far more than the crystal can dissolve.", "Spin–orbit coupling is left out.", "In r²SCAN, the added resistivity at 1e20 per cm³ changes by 1.6% without the finest mesh of wavevectors, by relaxation times, and by 0.49% if the second neighbours' own force constants come from the strain alone.", "The pure crystal's band gap closes, or nearly so, at Γ in r²SCAN and PBEsol. The supercells' k-points avoid Γ, and have a gap.", "The pure crystal's own force constants and scattering rates were calculated once beforehand, in 125 core-hours, which the runs below leave out."]}, "run_times": ["r²SCAN relaxation in VASP, 2 runs (64 to 216 atoms): 292 to 1,607 s each on 32 vCPUs (AMD EPYC).", "r²SCAN relaxation in VASP (64 atoms): 71 s on 16 vCPUs (AMD EPYC).", "r²SCAN force constants in VASP (64 atoms): 672 s on 16 vCPUs (AMD EPYC).", "the change in the force constants, and the supercell's stability, 4 runs: 1 to 2 s each on 4 vCPUs (AMD EPYC, Intel Xeon).", "r²SCAN force constants in VASP, 2 runs (216 atoms): 1,777 to 2,290 s each on 32 vCPUs (AMD EPYC).", "the T-matrix, and the Boltzmann equation in phono3py, 3 runs: 312 to 462 s each on 16 vCPUs (AMD EPYC, Intel Xeon).", "the scattering's phase shifts, for any resonances, 3 runs: 82 to 121 s each on 16 vCPUs (Intel Xeon).", "HSE06 relaxation in VASP (64 atoms): 475 s on 16 vCPUs (AMD EPYC).", "HSE06 force constants in VASP (64 atoms): 1,173 s on 16 vCPUs (AMD EPYC).", "PBEsol relaxation in VASP, 2 runs (64 atoms): 270 to 364 s each on 16 vCPUs (AMD EPYC, Intel Xeon).", "PBEsol force constants in VASP (64 atoms): 211 s on 16 vCPUs (AMD EPYC)."]}